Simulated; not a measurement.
{"formula": "CrOBr", "space_group": "Pmmn", "property": "effective masses", "method": {"name": "r²SCAN+U+rVV10 without spin–orbit coupling or phonons, as the bare bands' conductivity masses, averaged over each edge's carriers at 300 K", "program": "The DFT code and BoltzTraP2 26.3.1", "known_error": "We have no test on magnets, whose masses depend strongly on the functional and the U."}, "notes": ["The layers lie in the ab plane.", "A carrier's mass is the harmonic mean over directions.", "The distance to the next band is the least at one k-point, among the states within 0.1 eV of the edge.", "A density-of-states mass is that of one band with both spins which would hold as many carriers.", "The moments are held in their order, which a real crystal may have lost at 300 K. Another order, even of nearly the same energy, can halve or double a heavy mass.", "These masses can depend strongly on the U, and with the same U two codes differed by a quarter in one of our tests. Real carriers in such a crystal may hop as small polarons, which are left out.", "Coordinates of k are in the reciprocal axes of the conventional cell.", "The remaining notes are on the crystal's structure and ground state.", "In our tests on oxides, the gap in r²SCAN with a U missed measured ones by 0.5 eV on average, and was about as often too wide as too narrow.", "r²SCAN+U+rVV10 can choose the wrong magnetic order, or give one to a crystal that really has none."], "caution": "Some of these results are doubtful; see the notes after them.", "structure": {"origin_choice": 2, "cell": {"a": 3.29, "b": 3.858, "c": 8.224}, "sites": [["Cr", "2a", 0.25, 0.25, 0.1003], ["O", "2b", 0.25, 0.75, 0.0486], ["Br", "2b", 0.25, 0.75, 0.6755]], "relaxed_in": "r²SCAN+U+rVV10 (U = 1 eV on Cr)", "starting_structure": "a measured one from the Crystallography Open Database"}, "values": {"electron_mass_mₑ": 1.6, "electron_masses_by_direction_mₑ": {"along a": 1.1, "along b": 1.7, "along c": 3.0}, "electron_mass_within_layers_mₑ": 1.3, "electron_density_of_states_mass_mₑ": 1.6, "effective_density_of_conduction_states_at_300_K_per_cm3": 5.1e+19, "conduction_bottom_at": "near k = (0.32, 0, 0.5)", "distance_to_the_next_conduction_band_of_its_spin_eV": 0.25, "distance_to_the_conduction_bottom_of_the_other_spin_eV": 1.17, "hole_mass_mₑ": 1.1, "hole_masses_by_direction_mₑ": {"along b": 0.5, "along c": 1.8, "along a": 3.6}, "hole_mass_within_layers_mₑ": 0.88, "hole_density_of_states_mass_mₑ": 0.92, "effective_density_of_valence_states_at_300_K_per_cm3": 2.2e+19, "valence_top_at": "zone-boundary point k = (0, 0, 0.5)", "distance_to_the_next_valence_band_of_its_spin_eV": 0.39, "distance_to_the_valence_top_of_the_other_spin_eV": 0.96}, "ground_state": {"method": "r²SCAN+U+rVV10", "program": "dft", "energy_above_hull_meV_per_atom": 59, "magnetic_order": "ferromagnetic", "kind_of_order_is_decided_in_this_method": false}, "notes_on_the_results": {"notes": ["The gap of these bands, 1.51 eV, is well under HSE06's, 2.77, but HSE06 can overstate the gaps of such compounds, so either may be the nearer.", "The remaining notes are on the crystal's structure and ground state.", "The magnetic order is undecided, since the lowest states are too close to rank with confidence.", "The gap depends on the order: in r²SCAN+U+rVV10 and on the same k-points, another state, with opposed spins and no net moment, has a gap that is 0.16 eV wider."]}, "run_times": {"this_property": ["r²SCAN+U+rVV10 single point with band energies, 5 runs (6 atoms, 448 k-points, spin-polarised): from 9 s (bands at 100 k-points) to 16 s (bands at 320 k-points) on 16 vCPUs (AMD EPYC), summing to 62 s.", "r²SCAN+U+rVV10 single point with band energies (6 atoms, 448 k-points, bands at 1 k-point, spin-polarised): 13 s on 4 vCPUs (AMD EPYC).", "BoltzTraP2, band interpolation and Boltzmann transport (6 atoms, 4 bands, 594 irreducible k-points): 8 s on 4 vCPUs (AMD EPYC).", "Together these used 18 vCPU-minutes."]}}